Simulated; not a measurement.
{"formula": "Eu6PoO12", "space_group": "R-3", "property": "effective masses", "method": {"name": "r²SCAN without spin–orbit coupling or phonons, as the bare bands' conductivity masses, averaged over each edge's carriers at 300 K", "program": "The DFT code and BoltzTraP2 26.3.1"}, "notes": ["A carrier's mass is the harmonic mean over directions.", "The distance to the next band is the least at one k-point, among the states within 0.1 eV of the edge.", "A density-of-states mass is that of one band with both spins which would hold as many carriers.", "Spin–orbit coupling on its heavy atoms can change the masses markedly.", "The moments are held in their order, which a real crystal may have lost at 300 K. Another order, even of nearly the same energy, can halve or double a heavy mass.", "The remaining notes are on the crystal's structure and ground state.", "Nearly all the compounds of Po from which the hull is built are copies of like elements' compounds, so a missing competing phase is likelier than usual.", "r²SCAN puts Eu's filled 4f levels too high, which narrows the gap of a compound of divalent Eu or closes it, and its volume can be 5% too small. It also binds trivalent Eu too weakly, by about 0.6 eV for each Eu atom beyond its usual error, in our test against measurement.", "Beside the open 4f shell of trivalent Ce, Eu or Yb, the gap in r²SCAN usually opens at the 4f levels, and was 4 to 8 times too narrow in our tests on five oxides.", "r²SCAN can choose the wrong magnetic order, or give one to a crystal that really has none."], "caution": "Some of these results are doubtful; see the notes after them.", "structure": {"cell": {"a": 10.035, "c": 9.635}, "sites": [["Eu", "18f", 0.0438, 0.2544, 0.6477], ["Po", "3a", 0, 0, 0], ["O", "18f", 0.0315, 0.2246, 0.4009], ["O", "18f", 0.0453, 0.1937, 0.8893]], "relaxed_in": "r²SCAN", "starting_structure": "a guess, made by putting other elements into another crystal's structure, with its cell estimated from like compounds, by learned potentials and a fit to DFT's volumes"}, "values": {"electron_mass_mₑ": 5.7, "electron_masses_by_direction_mₑ": {"in the ab plane": 4.3, "along c": 15}, "electron_density_of_states_mass_mₑ": 3.5, "effective_density_of_conduction_states_at_300_K_per_cm3": 1.6e+20, "conduction_bottom_at": "Γ", "distance_to_the_next_conduction_band_of_its_spin_eV": 0.08, "distance_to_the_conduction_bottom_of_the_other_spin_eV": 0.67, "hole_mass_mₑ": 5.1, "hole_masses_by_direction_mₑ": {"in the ab plane": 13, "along c": 2.2}, "hole_density_of_states_mass_mₑ": 5.2, "effective_density_of_valence_states_at_300_K_per_cm3": 3e+20, "valence_top_at": "Γ", "distance_to_the_next_valence_band_of_its_spin_eV": 0.03, "distance_to_the_valence_top_of_the_other_spin_eV": 1.25}, "ground_state": {"method": "r²SCAN", "program": "dft", "energy_above_hull_meV_per_atom": 0, "magnetic_order": "ferromagnetic"}, "notes_on_the_results": {"notes": ["The gap of these bands, 0.17 eV, is well under HSE06's, 2.25, so their edges may be other states than the real ones, or have other shapes.", "The remaining notes are on the crystal's structure and ground state.", "Its Eu has a moment of about 6 μB, which marks it as trivalent, or nearly so. The real trivalent ion has no moment in its ground state, since its orbital moment, which is left out here, cancels its spin. r²SCAN also puts its one empty majority-spin 4f level at or just above the Fermi level, which closes any real gap or makes it far too narrow."], "on_the_method": {"known_error": "We have no test on magnets or on bands as narrow as its electrons' and holes', whose masses depend strongly on the functional, and whose real carriers often hop as small polarons."}}, "run_times": {"this_property": ["r²SCAN single point with band energies, 7 runs (19 atoms, 192 k-points, spin-polarised): from 39 s (bands at 34 k-points) to 2.3 min (bands at 233 k-points) on 16 vCPUs, summing to 8.7 min.", "BoltzTraP2, band interpolation and Boltzmann transport (19 atoms, 12 bands, 346 irreducible k-points): 7 s on 4 vCPUs (AMD EPYC).", "Together these used 2.3 vCPU-hours."]}}